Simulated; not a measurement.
{"formula": "BaPdGe2", "space_group": "Pmmn", "property": "optical response and colour of a metal", "method": {"name": "r²SCAN", "program": "dft", "known_error": "In our tests on 21 metals, its reflectance near 633 nm missed the measured one by 4 percentage points in the median, but by 19 to 28 in copper, TiN and AuAl₂, and in an earlier test by 38 in VN."}, "notes": ["The spectrum is that of independent particles, without local fields or spin–orbit coupling. The free electrons' damping isn't calculated, but taken as 0.1 eV. The transitions between bands are smeared by 0.1 eV, and their lifetimes, which would smooth peaks and dips, are left out.", "A reflectance is a flat surface's at normal incidence, and the colour is that of its mirror reflection in daylight. They and ε are means over polarisations. The film is free-standing and has that mean ε, and the sunlight is AM1.5G. The sphere is far smaller than the wavelength, and a value for a range is a mean over photon energy. The dip is the lowest clear local minimum from 390 to 750 nm, and its place is only rough.", "The lowest plasmon is taken as the first energy at which ε₁ rises through zero with an ε₂ under 2, or under 5 if that zero is sharp. The strongest peak of energy loss can lie far higher. Over 8 eV ε₁ often grazes zero, so the plasmon can be many eV wide, and another zero could have counted. Its energy hasn't been tested against measurement."], "values": {"unscreened_plasma_energy_of_free_electrons_eV": 3.95, "least_unscreened_plasma_energy_over_polarisations_eV": 1.24, "polarisation_of_plasmon_and_onset": "along a", "lowest_plasmon_eV": 12.2, "interband_onset_eV": null, "reflectance_percent": {"450 nm": 40, "550 nm": 41, "633 nm": 42, "650 nm": 42}, "permittivity_at_633_nm": {"ε1": 4.8, "ε2": 12}, "dip_in_reflectance": {"wavelength_nm": 430, "reflectance_percent": 39}, "interband_ε2": {"0.5 eV": 19, "0.75 eV": 13, "1 eV": 10, "1.25 eV": 9.8, "1.5 eV": 13, "2 eV": 12, "3 eV": 11, "5 eV": 6.0}, "colour_CIELAB": {"L*": 70, "a*": 0, "b*": 1, "C*": 1}, "sunlight_absorbed_by_an_opaque_piece_percent": 53, "daylight_through_a_10_nm_film_percent": 37, "width_of_hyperbolic_range_eV": 0.6, "absorption_of_a_small_sphere_in_water_um2_per_um3": {"400 to 700 nm": 15, "700 to 1350 nm": 7.3}, "mean_interband_ε2_from_800_to_2500_nm": 12}, "structure": {"origin_choice": 2, "cell": {"a": 4.303, "b": 6.953, "c": 6.481}, "sites": [["Ba", "2a", 0.25, 0.25, 0.1302], ["Pd", "2b", 0.25, 0.75, 0.4151], ["Ge", "4e", 0.25, 0.0528, 0.6469]], "relaxed_in": "r²SCAN", "starting_structure": "a calculated one from the Alexandria database"}, "ground_state": {"method": "r²SCAN", "program": "dft", "energy_above_hull_meV_per_atom": 17, "magnetic_order": "none"}, "notes_on_the_results": {"notes": ["The free electrons' plasma energy is 3.95 eV (5.0 along a, 4.5 along b and 1.2 along c). The plasmon is given for light polarised along a, where the crystal conducts best. That polarisation's ε₁ first rises through zero at 1.62 eV, but with an ε₂ of 11 that is too damped to count as a plasmon. The lowest zero that is sharp, or has little loss, is the plasmon at 12.20 eV.", "Up to 8 eV, the mean ε₂ of the transitions between bands has local peaks of 14 at 3.4 eV and 7.6 at 6.1 eV. For light polarised along a, the ε₂ of the transitions between bands is already over 1 at 0.3 eV, the lowest energy that is looked at, so no onset is given. A clear window, in which it stays under 1 just above the plasmon, is looked for only where the plasmon lies under 5 eV.", "At 633 nm, depending on the polarisation, it reflects 39% along a, 46% along b and 40% along c, a contrast of 6 points by the unrounded values.", "The absorption of a small sphere of it in water has no strong, clear peak between 0.5 and 5 eV, but rises to 74 μm² per μm³ by 5 eV. The sphere's plasmon needs ε₁ near −3.5 and a small ε₂.", "From 0.37 eV to 0.97 eV the crystal is hyperbolic: ε₁ is negative for one polarisation and positive for another, and in both larger in size than ε₂. The loss matters least at 0.64 eV, where ε is −51 + 25i along a, −38 + 33i along b and 11 + 4.7i along c. Its lower end is set by the positive ε₁, and just beyond it ε is 5.5 + 5.6i along c. Its upper end is set by the negative ε₁, and just beyond it ε is −15 + 15i along a."]}, "run_times": {"this_property": ["r²SCAN single point with independent-particle optics (8 atoms, 320 k-points, 160-point k-mesh for the optics, 132 bands, k·p interpolation between the k-points): 62 s on 4 vCPUs (AMD EPYC)."]}}